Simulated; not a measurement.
{"property": "how strain changes a point defect's energies", "host": "B20 CoSi", "formula": "CoSi", "defect": "Y on a site of Co", "symbol": "Y_Co", "method": "Plane-wave PAW DFT, in a supercell of 128 sites with 4×4×4 k-points, Methfessel–Paxton smearing of 0.2 eV and the defect's own symmetry, at 0 K and without vibrations, dispersion or spin–orbit coupling. It started on that site and was rattled and relaxed, and no other site was searched. PBEsol relaxed the atoms to 0.005 eV/Å without strain, and to 0.01 at each strain of the series. r²SCAN and RPBE each moved the atoms again, without strain. Each method has its own lattice and elastic constants, and its cutoff's middle is 390 eV in PBEsol, 570 eV in r²SCAN and 390 eV in RPBE. Each relaxed cell was searched for lower electronic states of that symmetry. A strained one starts from the unstrained structure and magnetic order, so another form may come lower under strain. Dipoles come from the stress less the perfect supercell's, averaged over the defect's own symmetry.", "known_error": "On about 4×4×4 k-points the main method (PBEsol, or RPBE in Fe, Co and Ni) missed 63 measured volumes of solutes and vacancies in elemental metals by just over 25% of their mean size on average, with every clear sign right, which narrowly fails a mark that was set beforehand. It was worst in iron and for both vacancies that were checked, whose contractions came out about twice the measured ones. No compound was checked. The series' departures from straight lines depend on the k-mesh, and are unsure.", "definitions": "Strain and stress are positive in tension. The conventional cell's a lies along x and its b in the plane of x and y, and tensors are listed as xx, yy, zz, yz, xz and xy. The elastic dipole is minus the formation energy's slope in the strain, with the atoms' chemical potentials fixed. The relaxation volume is that energy's slope in the pressure, where 1 Å³ is 6.24 meV/GPa. It's the crystal's change of volume at a fixed number of sites. An atom's listed neighbours are only its nearest, and may leave out bonds that are over about a tenth longer. Under biaxial strain the crystal is a film on the named plane with a free face, and under uniaxial stress a bar along the named direction with free sides, both by linear elasticity.", "notes": [], "host_crystal": {"space_group": "P2_13", "a_b_c_Å": {"PBEsol": [4.385, 4.385, 4.385], "r²SCAN": [4.382, 4.382, 4.382], "RPBE": [4.458, 4.458, 4.458]}, "volume_per_atom_Å3": {"PBEsol": 10.54, "r²SCAN": 10.52, "RPBE": 11.08}, "bulk_modulus_GPa": {"PBEsol": 241, "r²SCAN": 246, "RPBE": 208}, "elastic_constants_in_PBEsol_GPa": {"C11": 406, "C12": 159, "C44": 131}}, "structure_in_PBEsol": {"point_group_within_0.04_Å": "3", "in_words": "One Y has 7 Si at 2.61 to 2.62 Å, 3 Co at 2.61 Å and 3 Co at 2.80 Å, and lies 0.21 Å from a site of Co, which in the perfect crystal has 7 neighbours at a mean 2.35 Å. The host's other largest moves are Si by 0.38 Å, Si by 0.38 Å and Si by 0.38 Å.", "nearest_atoms_Å": ["Y 0.00 0.00 0.00", "Si -0.07 0.76 -2.49", "Si 0.76 -2.49 -0.07", "Si -2.49 -0.07 0.76", "Co 2.05 0.83 -1.39", "Co 0.83 -1.39 2.05", "Co -1.39 2.05 0.83", "Si -1.51 -1.51 -1.51", "Si 2.46 -0.12 0.90", "Si -0.12 0.90 2.46", "Si 0.90 2.46 -0.12", "Co 0.78 -1.41 -2.29", "Co -2.29 0.78 -1.41", "Co -1.41 -2.29 0.78"]}, "Bader_charges_and_volumes_in_PBEsol": "Y +1.20 e and 11.8 Å³; the perfect host's Co -0.54 e and 11.1 Å³; the perfect host's Si +0.54 e and 10.0 Å³", "elastic_dipole_eV": {"PBEsol": [29.6, 29.6, 29.6, 1.3, 1.3, 1.3], "r²SCAN": [31.9, 31.9, 31.9, 1.3, 1.3, 1.3], "RPBE": [27.8, 27.8, 27.8, 1.1, 1.1, 1.1]}, "relaxation_volume_Å3": {"PBEsol": 19.6, "r²SCAN": 20.7, "RPBE": 21.4}, "slopes_of_the_formation_energy": {"meV_per_%_of_biaxial_strain": {"(0 0 1)": {"PBEsol": -360, "r²SCAN": -393, "RPBE": -335}}, "meV_per_%_of_strain_under_uniaxial_stress": {"[1 0 0]": {"PBEsol": -129, "r²SCAN": -142, "RPBE": -120}}}, "agreement_of_the_methods": "Each of the defect's volumes and slopes has 3 methods. Of the 3 that aren't close to zero, they agree on every sign, and their range is a median 15% of the largest size.", "series_in_PBEsol": {"hydrostatic_pressure": {"volume_change_%": [-1.5, 0.0, 1.5], "pressure_GPa": [3.76, 0.0, -3.48], "defect": {"change_in_formation_energy_meV": [450, 0, -438], "mean_distance_from_Y_to_its_7_nearest_Si_Å": [2.598, 2.614, 2.63]}}, "biaxial_strain_on_(0 0 1)": {"strain_%": [-2.0, -1.0, 0.0, 1.0, 2.0], "stress_GPa": [-9.63, -4.6, 0.0, 4.21, 8.05], "volume_change_per_unit_strain": 1.22, "defect": {"change_in_formation_energy_meV": [730, 363, 0, -358, -722], "mean_distance_from_Y_to_its_7_nearest_Si_Å": [2.591, 2.602, 2.614, 2.628, 2.647]}}, "uniaxial_stress_along_[1 0 0]": {"strain_%": [-1.0, 0.0, 1.0], "stress_GPa": [-3.31, 0.0, 3.02], "volume_change_per_unit_strain": 0.44, "defect": {"change_in_formation_energy_meV": [129, 0, -129], "mean_distance_from_Y_to_its_7_nearest_Si_Å": [2.61, 2.614, 2.619]}}}, "run_times": ["PBEsol relaxation, in the DFT code (128 atoms): 136 s on 32 vCPUs (Intel Xeon).", "PBEsol relaxation and search for lower states of the perfect supercell, in the DFT code (128 atoms): 75 s on 32 vCPUs (AMD EPYC).", "PBEsol relaxation and search for lower states, in the DFT code (128 atoms): 711 s on 32 vCPUs (Intel Xeon).", "PBEsol relaxations and searches for lower states under strain of the perfect supercell, in the DFT code, 3 runs (128 atoms): 165 to 366 s each on 32 vCPUs (AMD EPYC).", "PBEsol relaxations and searches for lower states under strain, in the DFT code, 3 runs (128 atoms): 532 to 2,831 s each on 32 vCPUs (AMD EPYC, AMD EPYC 9755, Intel Xeon).", "r²SCAN relaxation and search for lower states of the perfect supercell, in the DFT code (128 atoms): 139 s on 32 vCPUs (AMD EPYC).", "r²SCAN relaxation and search for lower states, in the DFT code (128 atoms): 1,066 s on 32 vCPUs (Intel Xeon).", "RPBE relaxation and search for lower states of the perfect supercell, in the DFT code (128 atoms): 73 s on 32 vCPUs (AMD EPYC).", "RPBE relaxation and search for lower states, in the DFT code (128 atoms): 694 s on 32 vCPUs (AMD EPYC)."]}